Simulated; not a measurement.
{"formula": "Sc2Fe2Co15", "space_group": "R-3m", "property": "magnetic ground state among collinear orders", "method": {"name": "r²SCAN", "program": "dft", "known_error": "On metals of V to Ni other than oxides and halides in our tests, it told rightly whether a magnet has a net moment or is an antiferromagnet in 82 of 96, made strong magnets' net moments 14% too large on average, and gave moments to 13 of 22 that have no magnetic order. Its competing phases and elements may have used any of our builds. Put on one zero, their energies agreed within 0.13 meV per atom in nine of ten, but about one magnetic run in fifty ended in another state."}, "notes": ["The moments are spins alone, and a site's is that within a sphere whose radius is about 0.4 of its atom's shortest bond.", "A label such as Co1 counts that element's sites, in the structure's order.", "Moments that are too large can reverse the polarisation's sign, as they do in iron.", "r²SCAN puts the magnetic metals Cr, Fe and Co too low in energy beside many of their compounds, so one that has been made can seem unstable, most of all where that element is among its competing phases.", "In our tests r²SCAN made most magnetic metals' net moments too large, a few by over half. A weak moment can be several times too large, and even a large one may not be real."], "caution": "Some of these results are doubtful; see the notes after them.", "values": {"magnetic_order": "ferromagnetic", "kind_of_order_is_decided_in_this_method": true, "net_moment_μB_per_formula_unit": 30.16, "magnetisation_T": 1.52, "site_moments_μB": {"Sc": -0.41, "Fe": 2.93, "Co1": 1.86, "Co2": 1.88, "Co3": 1.85}, "spin_polarisation_at_fermi_level_percent": -54, "list_of_orders": [{"order": "parallel spins", "energy_meV_per_magnetic_atom": 0}, {"order": "spins opposed in none of the Co1–Co2 pairs at 2.35 Å, all of the Fe–Fe pairs at 2.38 Å, none of the Co1–Co3 pairs at 2.39 Å and half of the Co1–Fe pairs at 2.50 Å", "energy_meV_per_magnetic_atom": 93}, {"order": "Co opposed to Fe (spins opposed in none of the Co1–Co2 pairs at 2.35 Å, none of the Fe–Fe pairs at 2.38 Å, none of the Co1–Co3 pairs at 2.39 Å and all of the Co1–Fe pairs at 2.50 Å)", "energy_meV_per_magnetic_atom": 159}]}, "structure": {"cell": {"a": 8.185, "c": 11.98}, "sites": [["Sc", "6c", 0, 0, 0.3479], ["Fe", "6c", 0, 0, 0.0994], ["Co", "9d", 0.5, 0, 0.5], ["Co", "18f", 0.2914, 0, 0], ["Co", "18h", 0.164, 0.836, 0.4835]], "relaxed_in": "r²SCAN", "starting_structure": "a calculated one from the Alexandria database"}, "ground_state": {"method": "r²SCAN", "program": "dft", "energy_above_hull_meV_per_atom": 40}, "notes_on_the_results": {"notes": ["By their coarse meshes of k-points, the list's energies can be several meV off.", "The polarisation is averaged over about 0.1 eV, and is negative since it favours the minority spin.", "The opposed moments on Sc are too small to count in the order's name, and over 0.5 μB they would make it ferrimagnetic.", "This is the lowest state found from 16 collinear starts. The list's distances and energies, per Fe or Co atom, are from rougher runs with fewer k-points, on the structure relaxed from parallel spins. With the two compared states relaxed and with the full k-points, the best other state lies 90 meV per Fe or Co atom higher. The list leaves out further states, from +196 up."]}}